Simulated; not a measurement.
{"formula": "Li6Si2O7", "space_group": "P-42_1m", "property": "Bader charges", "method": {"name": "r²SCAN, with Bader's analysis of the density", "program": "our DFT code", "known_error": "In our tests on over 100 crystals, our DFT code's and VASP's mean charges of an element differed by 0.01 e in the median, and by about 0.3 e at most, in perchlorates, where our DFT code's match a calculation with all the electrons."}, "notes": ["A Bader charge is not an oxidation state: in a salt it's usually smaller, and in an alloy it also counts how the atoms share the space.", "Our own script averages the atoms' charges, and gives any maximum of the density on a bond between two like atoms of a non-metal or metalloid to those atoms.", "The remaining notes are on the crystal's structure and ground state.", "The gap in r²SCAN is typically 20 to 30% too narrow, by our tests."], "values": {"mean_charges_e": {"Li": 0.9, "Si": 3.3, "O": -1.71}, "mean_basin_volumes_Å3": {"Li": 3.1, "Si": 2.8, "O": 17.0}}, "structure": {"cell": {"a": 7.693, "c": 4.83}, "sites": [["Li", "4e", 0.1109, 0.6109, 0.1854], ["Li", "8f", 0.0827, 0.136, 0.2036], ["Si", "4e", 0.3558, 0.8558, 0.3212], ["O", "2c", 0, 0.5, 0.8157], ["O", "4e", 0.3692, 0.8692, 0.656], ["O", "8f", 0.0985, 0.1635, 0.7897]], "relaxed_in": "r²SCAN", "starting_structure": "a measured one from the Crystallography Open Database"}, "ground_state": {"method": "r²SCAN", "program": "our DFT code", "energy_above_hull_meV_per_atom": 16, "magnetic_order": "none"}, "run_times": {"this_property": ["Our DFT code, r²SCAN single point with Bader charges (30 atoms, 128 k-points): 29 s on 4 vCPUs (AMD EPYC)."]}}